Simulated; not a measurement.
{"formula": "Hf2Nb4Al3C3", "space_group": "C2/c", "property": "relaxed structure and formation energy", "method": {"name": "r²SCAN", "program": "dft", "known_error": "On alloys and other crystals with few anions or none in our tests, it missed measured formation enthalpies by 0.05 eV per atom and volumes by 1.5% on average. Its competing phases and elements may have used any of our builds. Put on one zero, their energies agreed within 0.13 meV per atom in nine of ten, but about one magnetic run in fifty ended in another state."}, "notes": ["The values with spin–orbit coupling rest on a further run, with no atom moved. All the others leave it out.", "The hull is built from a list of measured and predicted phases of these elements, in the same method. Most of those were relaxed by a learned potential and then loosely by DFT, which in a few left the potential's cell as it was.", "In our tests the cohesive energies of 22 transition metals missed by 0.4 eV per atom on average, and a compound carries its elements' errors in proportion.", "The states at the Fermi level are averaged over about 0.1 eV.", "A label such as Nb1 counts that element's sites, in the structure's order.", "The formation energy is relative to hcp Hf, bcc Nb, fcc Al and graphite.", "Our list of phases has no other structure of this formula, so none was compared."], "values": {"formation_energy_eV_per_atom": -0.673, "energy_above_hull_meV_per_atom": 34, "cohesive_energy_eV_per_atom": 6.68, "band_gap_eV": 0.0, "states_at_fermi_level_per_eV_per_atom": 0.31, "unenhanced_sommerfeld_coefficient_mJ_per_K2_per_mol_of_atoms": 0.74, "density_g_per_cm3": 7.74, "volume_Å3_per_atom": 15.12, "magnetic_order": "none", "formation_energy_with_spin_orbit_eV_per_atom": -0.674, "band_gap_with_spin_orbit_eV": 0.0, "states_at_fermi_level_with_spin_orbit_per_eV_per_atom": 0.31, "dimensions_of_bonding": 3, "is_polar": false, "nearest_neighbours_Å": {"Nb–C": 2.17, "Hf–C": 2.27, "Nb–Al": 2.87}, "neighbours": {"Hf": "3 C (2 at 2.27 and 1 at 2.28 Å), 3 Al (2 at 2.98 and 1 at 2.99 Å), 8 Nb (3 at 3.13, 1 at 3.14 and 4 at 3.17 Å) and 1 Hf at 3.26 Å", "Nb1 and Nb2": "3 C at 2.17 to 2.19 Å, 3 Al at 2.87 to 2.89 Å, 5 Nb at 3.02 to 3.17 Å and 4 Hf at 3.13 to 3.17 Å", "Al1 and Al2": "4 Nb at 2.87 to 2.89 Å, 4 Al at 2.96 Å and 2 Hf at 2.98 to 2.99 Å", "C1 and C2": "4 Nb at 2.17 to 2.19 Å and 2 Hf at 2.27 to 2.28 Å [CNb₄Hf₂ octahedron]"}, "lowest_mixture_of_other_formulas": [{"formula": "Nb3Al2C", "space_group": "P4_132", "share_of_atoms": 0.5, "formation_energy_eV_per_atom": -0.555, "structure_is_from": "the Materials Project"}, {"formula": "HfC", "space_group": "Fm-3m", "share_of_atoms": 0.333, "formation_energy_eV_per_atom": -1.086, "structure_is_from": "the Materials Project"}, {"formula": "Nb2Al", "space_group": "P4_2/mnm", "share_of_atoms": 0.1, "formation_energy_eV_per_atom": -0.349, "structure_is_from": "the Materials Project"}, {"formula": "NbAl3", "space_group": "I4/mmm", "share_of_atoms": 0.067, "formation_energy_eV_per_atom": -0.481, "structure_is_from": "the Materials Project"}], "energy_above_that_mixture_meV_per_atom": 34}, "structure": {"cell": {"a": 9.454, "b": 5.458, "c": 14.42, "beta": 102.72}, "sites": [["Hf", "8f", 0.0494, 0.0825, 0.9031], ["Nb", "8f", 0.1119, 0.4134, 0.0853], ["Nb", "8f", 0.2228, 0.4179, 0.4147], ["Al", "4e", 0, 0.5383, 0.25], ["Al", "8f", 0.1895, 0.1056, 0.2509], ["C", "4c", 0.25, 0.25, 0], ["C", "8f", 0.0834, 0.2501, 0.5]], "relaxed_in": "r²SCAN", "before_relaxation": {"source": "a calculated one from the Open Quantum Materials Database", "space_group": "C2/c", "cell": {"a": 9.497, "b": 5.485, "c": 14.444, "beta": 102.74}, "sites": [["Hf", "8f", 0.0501, 0.0825, 0.9041], ["Nb", "8f", 0.112, 0.4142, 0.0858], ["Nb", "8f", 0.2224, 0.4178, 0.4141], ["Al", "4e", 0, 0.5445, 0.25], ["Al", "8f", 0.1864, 0.1029, 0.2508], ["C", "4c", 0.25, 0.25, 0], ["C", "8f", 0.0832, 0.2495, 0.5]]}}, "notes_on_the_results": {"notes": ["DFT reaches this structure both by itself and after a learned potential has taken the relaxation's first steps. No distortion of lower symmetry was looked for, except any that an order of spins or orbitals brings, so the crystal may be unstable against one.", "Through its 3 C, Hf shares edges with 1 Hf and 2 Nb, and corners with 1 Hf (Hf–C–Hf 180°) and 8 Nb. Through its 3 C, each Nb shares edges with 1 Hf and 2 Nb, and corners with 4 Hf and 5 Nb (Nb–C–Nb 92 to 180°). That count leaves out Al.", "No lower state came from starting with parallel spins."]}, "run_times": {"relaxation_and_ground_state": ["The learned potential PET-MAD, first guess at the structure, which DFT may not use (24 atoms): 16 s on 4 vCPUs (AMD EPYC).", "r²SCAN single point, 6 runs (24 atoms): from 9 s (30 k-points, spin-polarised) to 42 s (243 k-points) on 16 vCPUs, summing to 1.9 min.", "r²SCAN relaxation, 2 runs (24 atoms): 9 s (42 k-points, 4 steps) and 25 s (120 k-points, 8 steps) on 16 vCPUs (AMD EPYC).", "r²SCAN single point with band energies (24 atoms, 147 k-points, bands at 164 k-points): 25 s on 16 vCPUs (AMD EPYC).", "r²SCAN single point with density of states (24 atoms, 54 k-points, 432-point k-mesh for the density of states): 19 s on 16 vCPUs (AMD EPYC).", "r²SCAN+SOC single point with density of states (24 atoms, 54 k-points, 432-point k-mesh for the density of states): 53 s on 16 vCPUs (AMD EPYC).", "Together these used 66 vCPU-minutes."]}}